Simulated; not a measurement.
{"formula": "C12H8Cl2FeN4", "space_group": "P2_1/c", "property": "magnetic ground state among collinear orders", "method": {"name": "r²SCAN+rVV10", "program": "dft", "known_error": "On insulators without a U in our tests, it told rightly whether a magnet has a net moment or is an antiferromagnet in 124 of 135, missed measured ordered moments by 0.4 μB on average, and gave an order to 9 of 22 that really have none. Its competing phases and elements may have used one too. Put on one zero, their energies agreed within 0.13 meV per atom in nine of ten, but about one magnetic run in fifty ended in another state."}, "notes": ["The moments are spins alone, and a site's is that within a sphere whose radius is about 0.4 of its atom's shortest bond.", "Without a U, the gap in r²SCAN+rVV10 of a compound with moments on an open d shell can be several times too narrow."], "caution": "Some of these results are doubtful; see the notes after them.", "values": {"magnetic_order": "antiferromagnetic", "kind_of_order_is_decided_in_this_method": true, "net_moment_μB_per_formula_unit": 0.0, "site_moments_μB": {"Fe": [3.47, -3.47]}, "list_of_orders": [{"order": "the ground state's order (spins opposed in all of the Fe–Fe pairs at 3.54 Å and all at 9.42 Å)", "energy_meV_per_magnetic_atom": -13.2}, {"order": "spins opposed in all of the Fe–Fe pairs at 3.54 Å and half at 9.42 Å", "energy_meV_per_magnetic_atom": -13.2}, {"order": "spins opposed in all of the Fe–Fe pairs at 3.54 Å and none at 9.42 Å", "energy_meV_per_magnetic_atom": -13.2}, {"order": "spins opposed in none of the Fe–Fe pairs at 3.54 Å and all at 9.42 Å", "energy_meV_per_magnetic_atom": 0.0}, {"order": "parallel spins", "energy_meV_per_magnetic_atom": 0}]}, "structure": {"cell": {"a": 3.539, "b": 13.544, "c": 13.088, "beta": 101.47}, "sites": [["Fe", "2a", 0, 0, 0], ["C", "4e", 0.0255, 0.161, 0.3641], ["C", "4e", 0.0917, 0.2225, 0.0061], ["C", "4e", 0.1283, 0.1814, 0.4709], ["C", "4e", 0.1086, 0.7391, 0.2014], ["C", "4e", 0.1289, 0.6669, 0.6611], ["C", "4e", 0.2807, 0.1085, 0.5459], ["N", "4e", 0.0291, 0.6476, 0.5583], ["N", "4e", 0.4154, 0.0525, 0.6095], ["H", "4e", 0.0504, 0.0871, 0.3348], ["H", "4e", 0.17, 0.2048, 0.0883], ["H", "4e", 0.1983, 0.7268, 0.2844], ["H", "4e", 0.2274, 0.6046, 0.7112], ["Cl", "4e", 0.3976, 0.5428, 0.3737]], "relaxed_in": "r²SCAN+rVV10", "starting_structure": "a measured one from the Crystallography Open Database"}, "ground_state": {"method": "r²SCAN+rVV10", "program": "dft", "energy_above_hull_meV_per_atom": 283}, "notes_on_the_results": {"notes": ["By their coarse meshes of k-points, the list's energies can be several meV off.", "Its volume ends 6% smaller than in the measured structure from which it began. The calculation leaves out thermal and zero-point expansion.", "An atom of Fe has a shortest bond of 2.14 Å, against 2.28 in the starting structure.", "Spins are opposed in all of the Fe–Fe pairs at 3.54 Å. The spins form alternating (1 0 −2) layers, 3.3 Å apart.", "This is the lowest state found from seven collinear starts. The list's distances and energies, per Fe, are from rougher runs with fewer k-points, on the structure relaxed from parallel spins. With the two compared states relaxed and with the full k-points, this state lies 13.5 meV per Fe below parallel spins. The list leaves out further states, from 0.0 up."]}}